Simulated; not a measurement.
{"formula": "C8H12N2O2", "space_group": "P2_1/c", "property": "band gap under pressure", "method": {"name": "r²SCAN+rVV10, from cells of slightly less and more volume with the shape and atoms relaxed, at 0 K", "program": "dft", "known_error": "In our tests of r²SCAN on nine mostly stiff crystals without moments, the gap's dE/d ln V was on average 1.0 eV from the measured one and its dE/dP 7 meV per GPa, though a soft crystal's error per GPa can be many times that."}, "notes": ["Its molecules, chains or layers are only weakly bound to one another, so the modulus, and any slope per GPa, is rough.", "The remaining notes are on the crystal's structure and ground state.", "In a crystal of molecules, the gap in r²SCAN+rVV10 was typically 35 to 45% narrower than by G₀W₀ in our tests."], "caution": "Some of these results are doubtful; see the notes after them.", "structure": {"cell": {"a": 3.73, "b": 10.102, "c": 10.349, "beta": 97.72}, "sites": [["C", "4e", 0.0988, 0.0364, 0.2471], ["C", "4e", 0.1753, 0.2446, 0.9582], ["C", "4e", 0.3054, 0.0241, 0.3792], ["C", "4e", 0.339, 0.1217, 0.4736], ["H", "4e", 0.0343, 0.6318, 0.2676], ["H", "4e", 0.0035, 0.2333, 0.8655], ["H", "4e", 0.0216, 0.2258, 0.039], ["H", "4e", 0.0997, 0.0435, 0.7678], ["H", "4e", 0.2804, 0.0232, 0.1735], ["H", "4e", 0.3891, 0.1698, 0.9654], ["O", "4e", 0.4369, 0.6876, 0.8186], ["N", "4e", 0.4668, 0.5966, 0.9067]], "relaxed_in": "r²SCAN+rVV10", "starting_structure": "a measured one from the Crystallography Open Database"}, "values": {"gap_slope_with_pressure_meV_per_GPa": -44.9, "gap_slope_with_log_volume_eV": 0.6, "least_direct_gap_slope_with_log_volume_eV": 0.48, "hydrostatic_bulk_modulus_GPa": 13.4}, "ground_state": {"method": "r²SCAN+rVV10", "program": "dft", "energy_above_hull_meV_per_atom": 277, "band_gap_eV": 2.65, "magnetic_order": "none"}, "notes_on_the_results": {"notes": ["With 2% less and more volume (steps of 0.02 in ln V), and the shape and atoms relaxed, the pressure changes by +0.29 and −0.24 GPa, which is a bulk modulus of 13.4 GPa. Each 1% of volume changes a by 0.51%, b by 0.25% and c by 0.29%, and the angles too.", "The r²SCAN+rVV10 gap changes by −12 meV when squeezed and by +12 meV when stretched, so dE/d ln V is 0.60 eV and dE/dP is −44.9 meV per GPa.", "The least direct gap changes by −10 meV when squeezed and by +9 meV when stretched, so its dE/d ln V is 0.48 eV and its dE/dP is −36.0 meV per GPa.", "A slope of under 1 eV in the volume is within the method's error, so even its sign is unsure."]}, "run_times": {"this_property": ["r²SCAN+rVV10 relaxation in a fixed cell, 9 runs (48 atoms, 96 k-points): from 15 s (1 step) to 50 s (6 steps) on 16 vCPUs, summing to 4.0 min.", "r²SCAN+rVV10 single point with band energies, 3 runs (48 atoms, 24 k-points, bands at 36 k-points): 6 to 13 s each on 16 vCPUs, summing to 27 s.", "Together these used 71 vCPU-minutes."]}}